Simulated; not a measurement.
{"formula": "GaV3O9", "space_group": "C2/c", "property": "large polarons", "method": {"name": "r²SCAN, by Fröhlich's model and Feynman's solution of it, from the band masses, the Born charges and the vibrations at Γ", "program": "dft", "known_error": "In our tests on six simple semiconductors and halides, the electrons' coupling lay within 20% of the value that follows from measurements in five (listed by Devreese, arXiv:cond-mat/0004497) and was half of it in CuCl (whose measured phonon we took from memory), and holes, edges of d or f bands and compounds of Pb, Bi or Po weren't tested."}, "notes": ["Masses are in electron masses, at the polar phonons' energy from each band edge, and α is the Fröhlich coupling. The model leaves out short-range forces, which can trap a carrier whatever its α.", "Here k is in the reciprocal vectors of the cell that is given.", "The remaining notes are on the crystal's structure and ground state.", "In our tests on thirteen oxides of pentavalent V, the gap in r²SCAN was from 13% narrower than the measured one to 30% wider, and more often wider."], "caution": "Some of these results are doubtful; see the notes after them.", "structure": {"cell": {"a": 13.937, "b": 6.938, "c": 9.948, "beta": 125.86}, "sites": [["Ga", "4c", 0.25, 0.25, 0], ["V", "4e", 0, 0.4815, 0.25], ["V", "8f", 0.1228, 0.1033, 0.1814], ["O", "4a", 0, 0, 0], ["O", "8f", 0.0732, 0.3318, 0.1949], ["O", "8f", 0.1007, 0.3823, 0.9082], ["O", "8f", 0.1645, 0.0321, 0.8443], ["O", "8f", 0.2334, 0.1286, 0.1637]], "relaxed_in": "r²SCAN", "starting_structure": "a calculated one from the Alexandria database"}, "values": {"electron_frohlich_coupling": 4.63, "electron_polaron_binding_meV": 357, "electron_polaron_mass_m_e": 13, "hole_frohlich_coupling": null, "hole_polaron_binding_meV": null, "hole_polaron_mass_m_e": null, "mean_longitudinal_polar_phonon_meV": 72}, "ground_state": {"method": "r²SCAN", "program": "dft", "energy_above_hull_meV_per_atom": 4, "magnetic_order": "none"}, "notes_on_the_results": {"notes": ["ε∞ is 3.82 and ε₀ is 9.67, and 1/ε∞ − 1/ε₀, as a mean over directions, is 0.158. The longitudinal polar modes that screen most lie between 30 and 130 meV. One mean stands for them only roughly.", "Electrons, at a point near k = (1, 0.19, 0): the conductivity mass is 3.7, and α uses ⟨√m⟩² = 4.0. Summed over the polar modes, α is 4.63, and with a mean phonon of 72 meV the length √(ħ/2mω) is 3.6 Å. The polaron is bound by 357 meV, and its mass is 13. So heavy a carrier, with so short a length, may really be a small polaron, which this model doesn't describe.", "Holes, at Γ: the conductivity mass is 5.2, and α uses ⟨√m⟩² = 6.6. Summed over the polar modes, α is 5.91, and with a mean phonon of 73 meV the length √(ħ/2mω) is 2.8 Å. The polaron is bound by 478 meV, and its mass is 130. With the band's anisotropy, the coupling is taken to add to the polaron's mass as α = 7.71 would in a round band. By direction and band, the masses run from about 2.5 to 14 or more, so one mass stands for them only roughly. The polaron's binding and mass are unsure, since so strongly coupled a carrier may well trap itself and hop, which a large polaron's model doesn't describe. None of these numbers for the holes counts as a value, since in r²SCAN another valley at the zone-boundary point k = (1, 0, 0), or a flat stretch of the band, lies within 0.05 eV of their edge, and the model leaves that out."]}, "run_times": {"this_property": ["r²SCAN DFPT Γ-point phonons, permittivity and Born charges with their ground state (26 atoms, 45 k-points, further k-points of its own for the field's response): 1.8 min on 16 vCPUs (AMD EPYC).", "r²SCAN single point with band energies, 4 runs (26 atoms, 30 k-points): from 7 s (bands at 11 k-points) to 23 s (bands at 197 k-points) on 16 vCPUs (AMD EPYC), summing to 55 s.", "r²SCAN single point with band energies, 4 runs (26 atoms, 30 k-points): from 14 s (bands at 1 k-point) to 16 s (bands at 5 k-points) on 4 vCPUs (AMD EPYC), summing to 61 s.", "Together these used 47 vCPU-minutes."]}}